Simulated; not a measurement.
{"formula": "C16H19BrN2O", "space_group": "P-1", "property": "relaxed structure and formation energy", "method": {"name": "r²SCAN+rVV10", "program": "dft", "known_error": "On molecular and organic crystals with hydrogen in our tests, none with a Hubbard U, it put 14 formation energies 0.1 eV per atom below their measured enthalpies, and made volumes 5% too small, on average. Its competing phases and elements may have used any of our builds. Put on one zero, their energies agreed within 0.13 meV per atom in nine of ten, but about one magnetic run in fifty ended in another state."}, "notes": ["The hull is built from a list of measured and predicted phases of these elements, in the same method. Most of those were relaxed by a learned potential and then loosely by DFT, which in a few left the potential's cell as it was.", "The formation energy leaves out zero-point energy, which matters with so much hydrogen.", "The cohesive energy is relative to free atoms, and not to free molecules.", "An organic compound can lie far above the hull and still keep, since its bonds change only over high barriers.", "The groups are judged by their atoms' distances, and leave out bonds to metals.", "A label such as C1 counts that element's sites, in the structure's order.", "The formation energy is relative to graphite, H₂ molecules, O₂ molecules, N₂ molecules and solid Br₂.", "Our list of phases has no other structure of this formula, so none was compared.", "In a crystal of molecules, the gap in r²SCAN+rVV10 was typically 35 to 45% narrower than by G₀W₀ in our tests."], "structure": {"cell": {"a": 6.758, "b": 10.378, "c": 10.643, "alpha": 108.13, "beta": 98.04, "gamma": 100.89}, "sites": [["C", "2i", 0.034, 0.0622, 0.3363], ["C", "2i", 0.0573, 0.647, 0.6614], ["C", "2i", 0.1774, 0.9037, 0.6792], ["C", "2i", 0.1861, 0.7941, 0.7472], ["C", "2i", 0.1889, 0.1543, 0.4675], ["C", "2i", 0.1843, 0.3085, 0.5101], ["C", "2i", 0.2265, 0.3713, 0.8543], ["C", "2i", 0.2606, 0.3409, 0.0826], ["C", "2i", 0.2693, 0.5552, 0.0814], ["C", "2i", 0.2741, 0.675, 0.0477], ["C", "2i", 0.2819, 0.4207, 0.2158], ["C", "2i", 0.2895, 0.5596, 0.2174], ["C", "2i", 0.3047, 0.8007, 0.1532], ["C", "2i", 0.3147, 0.375, 0.3348], ["C", "2i", 0.322, 0.6879, 0.322], ["C", "2i", 0.3305, 0.8073, 0.2886], ["H", "2i", 0.0162, 0.9528, 0.3278], ["H", "2i", 0.053, 0.5782, 0.7209], ["H", "2i", 0.0564, 0.3255, 0.5604], ["H", "2i", 0.1, 0.0714, 0.2503], ["H", "2i", 0.1293, 0.6035, 0.5774], ["H", "2i", 0.1328, 0.8287, 0.8423], ["H", "2i", 0.0632, 0.3386, 0.8055], ["H", "2i", 0.1591, 0.1179, 0.5507], ["H", "2i", 0.3044, 0.4562, 0.8252], ["H", "2i", 0.2207, 0.8691, 0.5806], ["H", "2i", 0.2578, 0.6715, 0.9439], ["H", "2i", 0.2951, 0.999, 0.7408], ["H", "2i", 0.3105, 0.8962, 0.1306], ["H", "2i", 0.327, 0.3747, 0.5805], ["H", "2i", 0.344, 0.1453, 0.4552], ["H", "2i", 0.3449, 0.7864, 0.772], ["H", "2i", 0.3457, 0.6924, 0.4265], ["H", "2i", 0.2976, 0.2841, 0.8213], ["H", "2i", 0.3581, 0.9081, 0.3681], ["O", "2i", 0.4843, 0.3578, 0.3763], ["N", "2i", 0.1547, 0.3572, 0.3957], ["N", "2i", 0.2539, 0.4198, 0.0001], ["Br", "2i", 0.2339, 0.1486, 0.0119]], "relaxed_in": "r²SCAN+rVV10", "before_relaxation": {"source": "a measured one from the Crystallography Open Database", "space_group": "P-1", "cell": {"a": 6.935, "b": 10.703, "c": 10.882, "alpha": 108.38, "beta": 97.6, "gamma": 100.39}, "sites": [["C", "2i", 0.0296, 0.0693, 0.3403], ["C", "2i", 0.0533, 0.6474, 0.667], ["C", "2i", 0.1755, 0.8945, 0.6801], ["C", "2i", 0.1762, 0.7903, 0.7483], ["C", "2i", 0.1772, 0.1622, 0.4675], ["C", "2i", 0.1816, 0.3106, 0.5032], ["C", "2i", 0.2196, 0.3679, 0.8591], ["C", "2i", 0.2574, 0.3407, 0.0834], ["C", "2i", 0.2686, 0.5496, 0.0852], ["C", "2i", 0.2744, 0.6662, 0.0527], ["C", "2i", 0.2807, 0.4183, 0.2136], ["C", "2i", 0.2914, 0.5543, 0.2176], ["C", "2i", 0.3027, 0.7869, 0.1553], ["C", "2i", 0.3103, 0.373, 0.3292], ["C", "2i", 0.3193, 0.6775, 0.3191], ["C", "2i", 0.3277, 0.7931, 0.2863], ["H", "2i", 0.0072, 0.9772, 0.3403], ["H", "2i", 0.0499, 0.5921, 0.7226], ["H", "2i", 0.0768, 0.3304, 0.552], ["H", "2i", 0.0908, 0.0716, 0.2656], ["H", "2i", 0.1177, 0.6078, 0.5953], ["H", "2i", 0.1262, 0.822, 0.829], ["H", "2i", 0.1392, 0.2767, 0.8238], ["H", "2i", 0.1438, 0.1338, 0.5399], ["H", "2i", 0.1528, 0.4251, 0.8253], ["H", "2i", 0.2115, 0.8594, 0.5948], ["H", "2i", 0.2597, 0.6626, 0.9654], ["H", "2i", 0.2764, 0.9763, 0.7328], ["H", "2i", 0.3052, 0.8662, 0.1367], ["H", "2i", 0.3088, 0.3628, 0.5611], ["H", "2i", 0.3105, 0.15, 0.4585], ["H", "2i", 0.3137, 0.786, 0.7734], ["H", "2i", 0.3319, 0.6823, 0.4067], ["H", "2i", 0.347, 0.3699, 0.8333], ["H", "2i", 0.3507, 0.8767, 0.3533], ["O", "2i", 0.4744, 0.3566, 0.3708], ["N", "2i", 0.1542, 0.3544, 0.3885], ["N", "2i", 0.25, 0.4173, 0.0045], ["Br", "2i", 0.2346, 0.1547, 0.0144]]}}, "values": {"formation_energy_eV_per_atom": -0.115, "energy_above_hull_meV_per_atom": 181, "cohesive_energy_eV_per_atom": 4.77, "band_gap_eV": 3.47, "gap_is_direct": false, "least_direct_gap_eV": 3.51, "density_g_per_cm3": 1.64, "volume_Å3_per_atom": 8.73, "magnetic_order": "none", "covalent_groups_of_non_metals_per_formula_unit": {"C16H19BrN2O": 1}, "dimensions_of_bonding": 0, "is_polar": false, "nearest_neighbours_Å": {"C–H": 1.08, "C–O": 1.23, "C–N": 1.35, "C–C": 1.37, "C–Br": 1.86}, "neighbours": {"C1, C3, C4 and C5": "2 H at 1.09 to 1.10 Å (105 to 108° apart) and 2 C at 1.53 to 1.54 Å (C–C–C 113 to 115°)", "C2 and C6": "2 H at 1.09 Å (107 to 108° apart), 1 N at 1.46 Å and 1 C at 1.53 Å (N–C–C 113°)", "C7": "3 H at 1.09 Å and 1 N at 1.45 Å", "C8": "1 C at 1.37 Å, 1 N at 1.38 Å (C–C–N 112°) and 1 Br at 1.86 Å", "C9": "1 N at 1.38 Å and 2 C at 1.39 and 1.42 Å", "C10, C13, C15 and C16": "1 H at 1.08 to 1.09 Å and 2 C at 1.39 to 1.41 Å (C–C–C 117 to 121°)", "C11 and C12": "3 C at 1.37 to 1.49 Å", "C14": "1 O at 1.23 Å, 1 N at 1.35 Å and 1 C at 1.49 Å", "H1, H2, H3, H4, H5, H6, H7, H8, H9, H10, H11, H12, H13, H14, H15, H16, H17, H18 and H19": "1 C at 1.08 to 1.10 Å", "O": "1 C at 1.23 Å", "N1 and N2": "3 C at 1.35 to 1.46 Å", "Br": "1 C at 1.86 Å"}, "lowest_mixture_of_other_formulas": [{"formula": "C", "share_of_atoms": 0.346}, {"formula": "CH4", "space_group": "I-43m", "share_of_atoms": 0.321, "formation_energy_eV_per_atom": -0.258, "structure_is_from": "the Materials Project"}, {"formula": "NH3·H2O", "space_group": "Pbca", "share_of_atoms": 0.179, "formation_energy_eV_per_atom": -0.675}, {"formula": "NH4Br", "space_group": "P-43m", "share_of_atoms": 0.154, "formation_energy_eV_per_atom": -0.6, "structure_is_from": "the Materials Project"}], "energy_above_that_mixture_meV_per_atom": 181}, "measured": ["The calculation began from the structure of COD 2213232 (Fraser et al., Acta Crystallographica E, 2007, doi:10.1107/S1600536807018090)."], "notes_on_the_results": {"notes": ["DFT reaches this structure both by itself and after a learned potential has taken the relaxation's first steps. No distortion of lower symmetry was looked for, except any that an order of spins or orbitals brings, so the crystal may be unstable against one.", "Its volume ends 8% smaller than in the measured structure from which it began. The calculation leaves out thermal and zero-point expansion.", "The strongest bonds, judged by their lengths, form separate C₁₆H₁₉ON₂Br groups, and the shortest contact between those is H–H at 2.08 Å. Between atoms other than H it is C–O at 3.17 Å.", "No moments survive from a start with parallel spins.", "The band gap is indirect, from the zone-boundary point k = (0, 0.5, 0) to a point near k = (0.17, −0.09, 0.23). The least direct gap lies at a point near k = (0.29, −0.24, 0.42). Here k is in the reciprocal axes of the conventional cell."]}, "run_times": {"relaxation_and_ground_state": ["The learned potential PET-MAD, first guess at the structure, which DFT may not use (78 atoms): 87 s on 4 vCPUs (AMD EPYC).", "r²SCAN+rVV10 single point, 2 runs (78 atoms, spin-polarised): 9 s (12 k-points) and 14 s (16 k-points) on 16 vCPUs (AMD EPYC).", "r²SCAN+rVV10 relaxation, 4 runs (78 atoms): from 17 s (60 k-points, 2 steps) to 1.8 min (12 k-points, 15 steps) on 16 vCPUs, summing to 3.0 min.", "r²SCAN+rVV10 single point with band energies, 3 runs (78 atoms, 16 k-points): from 14 s (bands at 15 k-points) to 33 s (bands at 52 k-points) on 16 vCPUs, summing to 73 s.", "Together these used 79 vCPU-minutes."]}}